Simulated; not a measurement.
{"formula": "Cu2SiO3", "space_group": "Cmc2_1", "property": "electric field gradients and quadrupole couplings", "method": {"name": "r²SCAN", "program": "dft", "known_error": "In our tests on 74 crystals, 83 quadrupole couplings of various elements lay typically 10% from the measured ones, and within 25% four times in five, though small ones can be far off."}, "notes": ["The gradients are for atoms at rest. Vzz is the tensor's principal value of largest size. A coupling is the size of eQVzz/h, for the isotope's tabulated quadrupole moment Q (Stone, IAEA, INDC(NDS)-0833, 2021). A site's number counts its element's sites in the structure's order.", "The remaining notes are on the crystal's structure and ground state.", "r²SCAN binds monovalent Cu in oxides too weakly against divalent Cu and the metal, by about 0.1 eV for each Cu atom in our test against measurement. So it makes Cu₂O unstable against CuO and Cu, though the real one is stable.", "r²SCAN puts Cu's and Ag's filled d levels too high, so such a compound's gap is typically 0.8 to 1.5 eV too narrow, and can close."], "caution": "Some of these results are doubtful; see the notes after them.", "structure": {"cell": {"a": 10.842, "b": 5.227, "c": 5.051}, "sites": [["Cu", "8b", 0.2375, 0.0981, 0], ["Si", "4a", 0, 0.33, 0.5555], ["O", "4a", 0, 0.4152, 0.8668], ["O", "8b", 0.126, 0.1753, 0.4935]], "relaxed_in": "r²SCAN", "starting_structure": "a calculated one from the Open Quantum Materials Database"}, "values": {"sites": {"Cu": {"Vzz_1e21_V_per_m2": -6.86, "asymmetry": 0.42, "Vzz_axis": "towards a neighbouring O", "isotope": "63Cu", "quadrupole_coupling_size_MHz": 36.5, "highest_NQR_line_MHz": 18.8}, "Si": {"Vzz_1e21_V_per_m2": -1.51, "asymmetry": 0.65}, "O1": {"Vzz_1e21_V_per_m2": 8.95, "asymmetry": 0.28, "isotope": "17O", "quadrupole_coupling_size_MHz": 5.54, "highest_NQR_line_MHz": 1.64}, "O2": {"Vzz_1e21_V_per_m2": -7.6, "asymmetry": 0.94, "isotope": "17O", "quadrupole_coupling_size_MHz": 4.71, "highest_NQR_line_MHz": 1.26}}}, "ground_state": {"method": "r²SCAN", "program": "dft", "energy_above_hull_meV_per_atom": 149, "magnetic_order": "none"}, "notes_on_the_results": {"notes": ["By Löwdin's projections, Cu's d orbitals hold 9.72 electrons, and dxy + dx²−y² − (dxz + dyz)/2 − dz² is +0.23, with z along the axis of Vzz. These counts move charge from anions to cations, so they compare only between sites with like neighbours, and to about 0.03 electron. A positive imbalance makes Vzz more positive, but uneven p orbitals, which aren't counted, often outweigh it.", "Where the asymmetry is near 1, Vzz's sign and axis say little.", "The remaining notes are on the crystal's structure and ground state.", "The crystal's relaxation moved far from the starting structure."]}, "run_times": {"this_property": ["r²SCAN single point with electric field gradients (12 atoms, 256 k-points): 23 s on 4 vCPUs (AMD EPYC).", "r²SCAN single point (12 atoms, 256 k-points): 29 s on 4 vCPUs (AMD EPYC).", "Together these used 3.5 vCPU-minutes."]}}